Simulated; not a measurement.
{"formula": "GaAl7N8", "space_group": "Cm", "property": "point defect", "of": {"defect": "Si on Al's site", "site": ["Al", "4b", 0.2511, 0.2502, 0.5007]}, "method": {"name": "HSE06 supercell at one k-point, with the atoms relaxed from where r²SCAN left them after a search in PBEsol, and corrected for its size, with r²SCAN's changes of energy in a larger supercell of 128 atoms", "program": "VASP 6.6.1, with our DFT code for the band gap and the permittivities, and pydefect 0.10.1 for the correction", "known_error": "Twenty donors' levels were 0.13 eV from measured ones on average, but the eight deeper than 0.1 eV were 0.3 off and the worst 1.2; those tests had no larger supercell and no relaxation in the hybrid."}, "notes": ["A DX centre isn't ruled out, since the search has missed that deep state of charge −1 in other such donors. Only the nearest neighbours are listed, so longer bonds may be left out. An element's sites are numbered in the order in which the structure lists them.", "The remaining notes are on the crystal's structure and ground state.", "The gap in r²SCAN is typically 20 to 30% too narrow, by our tests."], "caution": "Some of these results are doubtful; see the notes after them.", "structure": {"cell": {"a": 10.018, "b": 6.231, "c": 7.364, "beta": 132.88}, "sites": [["Ga", "2a", 0, 0, 0], ["Al", "2a", 0.0854, 0, 0.6667], ["Al", "2a", 0.5012, 0, 0.0005], ["Al", "2a", 0.5827, 0, 0.666], ["Al", "4b", 0.2511, 0.2502, 0.5007], ["Al", "4b", 0.3348, 0.2494, 0.1681], ["N", "2a", 0.3109, 0, 0.0007], ["N", "2a", 0.3929, 0, 0.6667], ["N", "2a", 0.8053, 0, 1], ["N", "2a", 0.8928, 0, 0.6602], ["N", "4b", 0.0613, 0.2506, 0.5007], ["N", "4b", 0.1471, 0.2547, 0.1709]], "relaxed_in": "r²SCAN", "starting_structure": "an ordered model of a disordered alloy, made by putting other elements into a structure from the Materials Project or the Crystallography Open Database and relaxing it with the learned potential PET-OMat"}, "values": {"host_band_gap_eV": 5.23, "stable_charges": [1, 0], "further_charges_may_be_stable": true, "transition_levels": [{"charges": "+1/0", "above_valence_band_eV": 5.17, "below_conduction_band_eV": 0.06, "kind": "shallow donor"}]}, "ground_state": {"method": "r²SCAN", "program": "our DFT code", "energy_above_hull_meV_per_atom": 3, "magnetic_order": "none"}, "notes_on_the_results": {"notes": ["Charges from +1 to −1 were calculated, in a supercell of 64 atoms whose images lie 9.6 Å apart. There, at one mean-value k-point, away from Γ, VASP relaxed 37 defect structures with PBEsol, and then, with r²SCAN, the best at each charge that the defect held. A relaxation stops, often at its first step in the second functional, once it is predicted to gain under 4 meV more in the first or 8 meV in the second, and that gain is counted. One that runs out of steps may have up to 50 meV left. The size correction (after Kumagai and Oba) uses a static permittivity of 7.9 to 9.2 by axis. Each of three sites of Al had its own search through the charges. The numbers here are for the site Al4, on which the defect costs least in r²SCAN, to within 0.05 eV, at a charge of 0. Of the five sites that Al has, only three were calculated.", "VASP then relaxed the perfect cell and three of the defect's structures in HSE06, on the same lattice. The perfect cell's atoms moved by up to 0.01 Å, which gained 0.01 eV, and the defect's structures were given the same moves beforehand. The valence-band top is the perfect cell's highest level, moved by r²SCAN's step from its k-point to the true top, and the gap of 5.2 eV is HSE06's by our DFT code.", "With r²SCAN, VASP also relaxed the states that are stable or nearly so in a larger supercell, of 128 atoms whose images lie 11.8 Å apart, and corrected them likewise. That changed their energies by +0.01 eV at +1 and +0.01 eV at 0. HSE06 wasn't run in that cell, and its energies at those charges are given the same changes.", "As the Fermi level rises through the gap, the defect's charge goes from +1 to 0. (+1/0) is shallow: no deeper state of its electron was found, and a hydrogen-like model with a calculated band mass of 0.3 free-electron masses binds it by roughly 0.059 eV. No negative state was found to be stable in the gap (but no starting structure put a second electron into the first one's distortion).", "Counting from the valence-band top, the study from r²SCAN's energies, in the same gap, has (+1/0) at 5.13 eV. That study's energy at a charge of 0 isn't plain r²SCAN's, whose self-interaction tends to spread a carrier. The trapped electron's energy is taken from its orbital, as calculated in the same structure without that carrier. Not all of that study's levels are settled.", "At a charge of +1, it has 4 N at 1.77 Å, where Al had 4 N at 1.89 Å.", "The defect's own relaxation in HSE06 gained 0.00 eV at +1, 0.02 eV at 0 and 0.01 eV at −1.", "The levels on the other sites are only for information, and are from r²SCAN's energies in the first supercell, counted from HSE06's valence-band top. On Al5 it costs 0.04 eV more in mid-gap, and has (+1/0) at 5.16 eV. On Al1 it costs 0.07 eV more in mid-gap, and has (+1/0) at 5.12 eV.", "A shallow level's depth isn't the hybrid's own, since the model takes its mass and permittivity from the study in r²SCAN. HSE06 often makes so wide a gap too narrow, by a few tenths of an eV or, in the widest, by over 2 eV, so levels may lie further from one edge or both than is given, and one just inside the true gap may be missed."]}, "run_times": {"this_property": ["Our DFT code, r²SCAN single point (16 atoms, 63 k-points): 11 s on 4 vCPUs (Intel Xeon Platinum 8259CL).", "Our DFT code, HSE06 single point (16 atoms, 32 k-points): 27 s on 16 vCPUs (Intel Xeon).", "Our DFT code, r²SCAN single point with band energies (16 atoms, 108 k-points, bands at 4 k-points): 22 s on 4 vCPUs (Intel Xeon Platinum 8259CL).", "Our DFT code, r²SCAN DFPT Γ-point phonons, permittivity and Born charges with their ground state (16 atoms, 63 k-points, 63-point k-mesh for the density and further k-points of its own for the field's response): 81 s on 4 vCPUs (Intel Xeon 6975P-C).", "pydefect, finite-size charge corrections, 52 runs: 1 to 4 s each on 4 vCPUs (AMD EPYC), summing to 1.9 min.", "Its runs, timed or not, include those on the perfect crystal, and the semilocal search for the defect's structures."]}}